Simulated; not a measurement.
{"formula": "Re2O7", "space_group": "P2_12_12_1", "property": "Bader charges", "method": {"name": "r²SCAN+rVV10, with Bader's analysis of the density", "program": "our DFT code", "known_error": "In our tests on over 100 crystals, our DFT code's and VASP's mean charges of an element differed by 0.01 e in the median, and by about 0.3 e at most, in perchlorates, where our DFT code's match a calculation with all the electrons."}, "notes": ["Sites are numbered by element in the order of the structure's list, and are given only where an element's atoms differ by 0.05 e or more.", "A Bader charge is not an oxidation state: in a salt it's usually smaller, and in an alloy it also counts how the atoms share the space.", "Our own script averages the atoms' charges, and gives any maximum of the density on a bond between two like atoms of a non-metal or metalloid to those atoms.", "The values leave out spin–orbit coupling.", "The remaining notes are on the crystal's structure and ground state.", "The gap in r²SCAN+rVV10 is typically 20 to 30% too narrow, by our tests.", "With spin–orbit coupling a gap in r²SCAN+rVV10 is usually too narrow, so it needn't be nearer the real one than the gap without."], "caution": "The crystal's structure or ground state is in some doubt; see the notes after the results.", "values": {"mean_charges_e": {"Re": 3.03, "O": -0.86}, "charges_of_unlike_sites_e": {"Re1": 3.07, "Re2": 3.07, "Re3": 2.99, "Re4": 2.98, "O1": -1.0, "O2": -1.0, "O3": -0.72, "O4": -0.74, "O5": -0.78, "O6": -0.77, "O7": -0.78, "O8": -0.78, "O9": -1.02, "O10": -1.02, "O11": -0.78, "O12": -0.96, "O13": -0.96, "O14": -0.79}, "mean_basin_volumes_Å3": {"Re": 10.0, "O": 14.9}}, "structure": {"cell": {"a": 5.391, "b": 12.309, "c": 15.021}, "sites": [["Re", "4a", 0.0758, 0.2341, 0.1339], ["Re", "4a", 0.0767, 0.4805, 0.8735], ["Re", "4a", 0.1671, 0.0282, 0.8564], ["Re", "4a", 0.1775, 0.7771, 0.1353], ["O", "4a", 0.018, 0.2563, 0.272], ["O", "4a", 0.0229, 0.5072, 0.738], ["O", "4a", 0.0259, 0.2133, 0.0242], ["O", "4a", 0.0173, 0.4479, 0.9809], ["O", "4a", 0.0471, 0.7296, 0.0404], ["O", "4a", 0.0315, 0.9854, 0.9518], ["O", "4a", 0.0597, 0.294, 0.6551], ["O", "4a", 0.0715, 0.0451, 0.3401], ["O", "4a", 0.2295, 0.0844, 0.6266], ["O", "4a", 0.2349, 0.8341, 0.3611], ["O", "4a", 0.2364, 0.409, 0.3825], ["O", "4a", 0.2124, 0.6214, 0.3415], ["O", "4a", 0.214, 0.8702, 0.6602], ["O", "4a", 0.2612, 0.3457, 0.1339]], "relaxed_in": "r²SCAN+rVV10", "starting_structure": "a measured one from the Crystallography Open Database"}, "ground_state": {"method": "r²SCAN+rVV10", "program": "our DFT code", "energy_above_hull_meV_per_atom": 0, "magnetic_order": "none"}, "notes_on_the_results": {"notes": ["The remaining notes are on the crystal's structure and ground state.", "The ground state's band edges weren't searched for again with spin–orbit coupling, so its gap with that may be too wide."]}, "run_times": {"this_property": ["Our DFT code, r²SCAN+rVV10 single point with Bader charges (72 atoms, 40 k-points): 2.1 min on 16 vCPUs (Intel Xeon)."]}}